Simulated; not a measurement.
{"formula": "Pt2SbAs", "space_group": "P3m1", "property": "band gap", "method": {"name": "HSE06, without phonons or spin–orbit coupling, but for the values that name the coupling", "program": "dft", "known_error": "In our tests HSE06 closed several narrow gaps, of up to 0.3 eV, and an optical one of 0.75 eV. A zero can also be false where the real crystal has a lower symmetry."}, "values": {"band_gap_eV": 0.0, "band_gap_with_spin_orbit_eV": 0.0}, "structure": {"cell": {"a": 3.961, "c": 6.316}, "sites": [["Pt", "1a", 0, 0, 0], ["Pt", "1b", "1/3", "2/3", 0.2501], ["Sb", "1c", "2/3", "1/3", 0.4361], ["As", "1c", "2/3", "1/3", 0.8672]], "relaxed_in": "r²SCAN", "starting_structure": "a calculated one from the Alexandria database"}, "ground_state": {"method": "r²SCAN", "program": "dft", "energy_above_hull_meV_per_atom": 95, "band_gap_eV": 0.0, "band_gap_with_spin_orbit_eV": 0.0, "magnetic_order": "none"}, "notes_on_the_results": {"notes": ["When HSE06 is made self-consistent with spin–orbit coupling, there is still no gap."]}, "run_times": {"this_property": ["HSE06 single point with band energies (4 atoms, 240 k-points, bands at 5 k-points): 26 s on 16 vCPUs (AMD EPYC).", "r²SCAN+SOC single point with band energies (4 atoms, 450 k-points, with a search for the band edges over many further k-points): 8 s on 16 vCPUs (AMD EPYC).", "HSE06+SOC single point with band energies (4 atoms, 240 k-points, bands at 2 k-points): 2.4 min on 16 vCPUs (AMD EPYC).", "Together these used 47 vCPU-minutes."]}}